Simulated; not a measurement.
{"formula": "Mg(BF4)2", "space_group": "C2/c", "property": "orbital make-up of the electronic states", "method": {"name": "r²SCAN+rVV10, with Löwdin's projections of the states", "program": "our DFT code", "known_error": "In our tests on 61 crystals, our DFT code and VASP agreed within 0.05 eV on a centre and 1 point on a share nine times in ten, but another choice of orbitals often changes a share by 10 to 60% of itself, and typically moves a centre by 0.1 eV, or by 0.3 for an early metal's d and 0.7 for a metal's p."}, "notes": ["Our DFT code projects the states on free atoms' orbitals, made orthogonal by Löwdin's method, and our own script averages over energy, so counts and shares are approximate.", "A shell's centre is the mean energy of the middle 80% of its filled states, over all its element's atoms, and its marks are the means around their 10% and 90% points. Its count includes its share of the bonds, so a formally empty shell has one too.", "What a shell has below the lowest energy that is counted, as in the 2s bands of N, O and F, is left out, so its count can be short.", "Energies are from the valence-band top, and states are counted down to −12 eV. A shell may have gaps between its marks, so its centre is a mean and needn't be a level. Weight in a distant band can pull a mark far out, and the centre too.", "The shares of the highest filled and the lowest empty state are means over any states that are degenerate with them. Those within 0.3 eV can differ, since a flatter band nearby can outweigh that state.", "The remaining notes are on the crystal's structure and ground state.", "The gap of a halide in r²SCAN+rVV10 is typically 25 to 35% too narrow, by our tests."], "caution": "Some of these results are doubtful; see the notes after them.", "values": {"filled_shells": {"B 2p": {"electrons_per_atom": 0.8, "centre_eV": -4.29, "lower_mark_eV": -4.9, "upper_mark_eV": -2.9}, "F 2p": {"electrons_per_atom": 5.6, "centre_eV": -2.09, "lower_mark_eV": -5.0, "upper_mark_eV": -0.2}}, "shares_within_0.3_eV_of_the_valence_band_top_percent": {"F 2p": 99}, "shares_within_0.3_eV_of_the_conduction_band_bottom_percent": {"F 2p": 3, "B 2p": 3, "the rest": 94}, "shares_of_the_highest_filled_state_percent": {"F 2p": 99}, "shares_of_the_lowest_empty_state_percent": {"F 2p": 2, "B 2p": 1, "the rest": 97}}, "structure": {"cell": {"a": 12, "b": 6.31, "c": 8.956, "beta": 130.81}, "sites": [["Mg", "4e", 0, -0.006, 0.25], ["B", "8f", 0.0912, 0.2531, 0.5366], ["F", "8f", 0.0532, 0.2314, 0.1507], ["F", "8f", 0.0832, 0.2154, 0.6865], ["F", "8f", 0.1657, 0.0783, 0.533], ["F", "8f", 0.1531, 0.4409, 0.5605]], "relaxed_in": "r²SCAN+rVV10", "starting_structure": "a calculated one from the Alexandria database"}, "ground_state": {"method": "r²SCAN+rVV10", "program": "our DFT code", "energy_above_hull_meV_per_atom": 65, "magnetic_order": "none"}, "notes_on_the_results": {"notes": ["The rest of the states lies in shells that aren't named, such as most elements' outer s, or in no orbital, as between the atoms. At the conduction-band bottom it is so large that the named shells are a poor description. Most metals' empty p shells aren't projected on, so their neighbours' counts and shares take in part of that weight.", "The remaining notes are on the crystal's structure and ground state.", "The crystal's relaxation moved far from the starting structure.", "The crystal lies 65 meV per atom above another structure of this formula, one built by analogy with a form of BaB₂F₈, in space group P-3m1."]}, "run_times": {"this_property": ["Our DFT code, r²SCAN+rVV10 single point with density of states (22 atoms, 5×5×5 k-mesh, 11×11×11 k-mesh for the density of states): 51 s on 16 vCPUs (AMD EPYC)."]}}